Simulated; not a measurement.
{"material": "amorphous Ti₀.₉Y₀.₁O₁.₉₅ on Si", "family": "amorphous insulators on silicon, germanium and other cubic channels", "design": {"channel": "Si", "host": "Ti", "guest": "Y", "share": 0.1, "nitrogen": 0}, "what": "one periodic stack of amorphous Ti₀.₉Y₀.₁O₁.₉₅ and Si(001), with two interfaces", "formula": "Ti35Y4O92Si88", "method": "A stack is periodic, with two abrupt interfaces on Si(001), and has no native oxide, interlayer, hydrogen or fixed charge. The insulator has just enough extra anions to take the electrons of the faces' cut bonds. The insulator was melted and quenched between the faces by the learned potential PET-MAD, with every mass set to 25 u, under restraints that keep the channel whole, its back bonds free of anions, the anions apart and the film unpolarised. Then r²SCAN relaxed it for up to about eight steps at one k-point, with the channel's inner planes held, and lined up the two sides by the potentials at their atoms. The insulator's edges are medians over 6 cells of the glass alone, which PET-MAD quenched and r²SCAN relaxed. They are from PBE0 with 1/ε∞ of exact exchange, in one snapshot of PET-MAD's zero-point and 300 K vibrations. The channel's edges are HSE06's at r²SCAN's lattice, with the valence edge raised as spin–orbit coupling raises r²SCAN's. The code is our DFT code, but for the channel's lattice and spin–orbit shift and the glass's ε∞, which are VASP's.", "check_against_measurements": {"summary": "This method failed its check, against internal photoemission from one group on 12 channels and photoemission from seven groups on silicon. Between channels, a change in the insulator's conduction edge over the channel's valence edge was 0.68 eV off (root mean square), where 0.5 was allowed and predicting no change gives 0.70. A change of insulator was 0.69 eV off for electrons, against 0.64, and 0.87 for holes, against 0.92. Without silica, both were about twice as far off as predicting no change. Against internal photoemission, the conduction edges of insulators other than silica lay 0.5 eV too low on silicon, on average, and 0.5 eV too high on germanium. Barriers for holes were 0.7 eV too high on average, and Al₂O₃'s and HfO₂'s on silicon 0.9 to 2.3 eV too high. Nine of the alloy channels weren't compared, SiGe among them. The channel's gap, which the barrier for electrons subtracts, is unchecked, as are the density, the permittivity and the bonds.", "properties": {}}, "caveats": ["The potential feels no long-range field, and it sets where the ions near the interface end up, and so the interface's dipole. Melting eight pairs again in r²SCAN moved their mean barriers by up to 0.7 eV, and the standard errors leave that out.", "A stack has a gap if r²SCAN gives it over 0.3 eV at its one k-point. The others are averaged in, and the mean is unsound if they are the majority.", "By our own rule, a cell is partly crystallised if its cations' strongest Bragg peak is over half a perfect crystal's. Glassy ones have 0.15 to 0.4 of it, and some lie between.", "The hybrid's gaps of these glasses can miss those of real films by about 2 eV either way. Silica's is 9.9 eV against a measured 8.9 (Afanas'ev and Stesmans, 2000)."], "against_photoemission": "This very pair wasn't compared. In the check's TiO₂ on Si, the barrier for holes is 1.13 eV above one group's measured value. This design may miss by another amount.", "this_stack": {"electron_barrier_ev": 0.247, "hole_barrier_ev": 3.296, "r2scan_gap_at_one_k_point_ev": 0.352}, "mean_of_all_stacks": {"electron_barrier_ev": 0.169, "hole_barrier_ev": 3.373, "percent_with_a_gap": 70.0}, "partly_crystallised": false, "strongest_bragg_peak_of_the_cations": 0.283, "mean_atom_of_the_channel_faces": {"bonds_to_insulator_anions": 2.0, "bonds_to_insulator_cations": 0.0, "bonds_along_the_face": 0.0, "share_with_under_four_bonds": 0.0}, "largest_force_left_ev_angstrom": 0.215, "quench_ps": 13.8, "structure_from_learned_potential": {"lattice_angstrom": [[10.88, 0.0, 0.0], [0.0, 10.88, 0.0], [0.0, 0.0, 30.598]], "sites_fractional": [["Si", 0.9757, 0.9878, 0.4468], ["Si", 0.2731, 0.2745, 0.4433], ["Si", 0.0101, 0.5223, 0.4452], ["Si", 0.2237, 0.7222, 0.4474], ["Si", 0.4991, 0.0235, 0.4453], ["Si", 0.7179, 0.2181, 0.4446], ["Si", 0.4843, 0.4764, 0.4453], ["Si", 0.7749, 0.7749, 0.4473], ["Si", 0.1202, 0.3773, 0.4024], ["Si", 0.3724, 0.1309, 0.3973], ["Si", 0.1236, 0.876, 0.4041], ["Si", 0.3726, 0.6218, 0.4028], ["Si", 0.6249, 0.3718, 0.4005], ["Si", 0.8676, 0.1214, 0.4003], ["Si", 0.6186, 0.8754, 0.4049], ["Si", 0.8748, 0.6323, 0.4], ["Si", 0.9978, 0.2488, 0.3574], ["Si", 0.2469, 0.9984, 0.3568], ["Si", 0.0022, 0.7537, 0.3559], ["Si", 0.2486, 0.4985, 0.3565], ["Si", 0.5012, 0.252, 0.3542], ["Si", 0.7441, 0.9951, 0.3563], ["Si", 0.4986, 0.7489, 0.3582], ["Si", 0.7506, 0.5009, 0.357], ["Si", 0.125, 0.125, 0.3111], ["Si", 0.375, 0.375, 0.3111], ["Si", 0.125, 0.625, 0.3111], ["Si", 0.375, 0.875, 0.3111], ["Si", 0.625, 0.125, 0.3111], ["Si", 0.875, 0.375, 0.3111], ["Si", 0.625, 0.625, 0.3111], ["Si", 0.875, 0.875, 0.3111], ["Si", 0.0, 0.0, 0.2667], ["Si", 0.25, 0.25, 0.2667], ["Si", 0.0, 0.5, 0.2667], ["Si", 0.25, 0.75, 0.2667], ["Si", 0.5, 0.0, 0.2667], ["Si", 0.75, 0.25, 0.2667], ["Si", 0.5, 0.5, 0.2667], ["Si", 0.75, 0.75, 0.2667], ["Si", 0.125, 0.375, 0.2222], ["Si", 0.375, 0.125, 0.2222], ["Si", 0.125, 0.875, 0.2222], ["Si", 0.375, 0.625, 0.2222], ["Si", 0.625, 0.375, 0.2222], ["Si", 0.875, 0.125, 0.2222], ["Si", 0.625, 0.875, 0.2222], ["Si", 0.875, 0.625, 0.2222], ["Si", 0.0, 0.25, 0.1778], ["Si", 0.25, 0.0, 0.1778], ["Si", 0.0, 0.75, 0.1778], ["Si", 0.25, 0.5, 0.1778], ["Si", 0.5, 0.25, 0.1778], ["Si", 0.75, 0.0, 0.1778], ["Si", 0.5, 0.75, 0.1778], ["Si", 0.75, 0.5, 0.1778], ["Si", 0.125, 0.125, 0.1333], ["Si", 0.375, 0.375, 0.1333], ["Si", 0.125, 0.625, 0.1333], ["Si", 0.375, 0.875, 0.1333], ["Si", 0.625, 0.125, 0.1333], ["Si", 0.875, 0.375, 0.1333], ["Si", 0.625, 0.625, 0.1333], ["Si", 0.875, 0.875, 0.1333], ["Si", 0.9995, 0.9941, 0.0895], ["Si", 0.2538, 0.2495, 0.0886], ["Si", 0.0018, 0.496, 0.0869], ["Si", 0.2486, 0.7531, 0.0868], ["Si", 0.4987, 0.9978, 0.0867], ["Si", 0.7549, 0.2484, 0.0895], ["Si", 0.4955, 0.5033, 0.0888], ["Si", 0.7516, 0.7507, 0.0873], ["Si", 0.1371, 0.3746, 0.0423], ["Si", 0.3698, 0.1229, 0.0418], ["Si", 0.116, 0.8739, 0.0413], ["Si", 0.375, 0.6295, 0.0418], ["Si", 0.6275, 0.3775, 0.0486], ["Si", 0.8773, 0.1164, 0.0455], ["Si", 0.6279, 0.8749, 0.0411], ["Si", 0.8721, 0.62, 0.0425], ["Si", 0.0235, 0.2241, 0.0051], ["Si", 0.2194, 0.0195, 0.9969], ["Si", 0.0147, 0.719, 0.9965], ["Si", 0.2393, 0.5219, 0.9943], ["Si", 0.5262, 0.2346, 0.0056], ["Si", 0.7316, 0.0229, 0.9966], ["Si", 0.5186, 0.735, 0.9962], ["Si", 0.7192, 0.519, 0.0002], ["O", 0.7784, 0.2863, 0.7724], ["O", 0.0604, 0.6474, 0.6469], ["O", 0.95, 0.4263, 0.6256], ["O", 0.2935, 0.4939, 0.947], ["Ti", 0.7134, 0.0619, 0.8932], ["O", 0.2265, 0.8315, 0.5818], ["O", 0.1592, 0.3769, 0.659], ["O", 0.4962, 0.159, 0.5551], ["O", 0.6346, 0.7107, 0.826], ["O", 0.9452, 0.6245, 0.7181], ["O", 0.613, 0.9199, 0.8775], ["O", 0.1776, 0.7747, 0.893], ["Ti", 0.8487, 0.3426, 0.9243], ["O", 0.1192, 0.1265, 0.9789], ["Ti", 0.2243, 0.7993, 0.7349], ["O", 0.2368, 0.2183, 0.4916], ["Ti", 0.921, 0.7596, 0.6612], ["Y", 0.5871, 0.6674, 0.6398], ["O", 0.4602, 0.2835, 0.6426], ["Ti", 0.0341, 0.4102, 0.8537], ["O", 0.0275, 0.136, 0.6719], ["Ti", 0.63, 0.4322, 0.7861], ["O", 0.3159, 0.4685, 0.7948], ["O", 0.2053, 0.579, 0.7162], ["Ti", 0.8733, 0.1396, 0.7983], ["O", 0.4961, 0.3055, 0.9607], ["O", 0.554, 0.1356, 0.8719], ["O", 0.382, 0.6804, 0.6257], ["O", 0.4076, 0.9893, 0.4853], ["O", 0.6213, 0.1243, 0.9919], ["O", 0.3828, 0.3655, 0.7252], ["O", 0.3599, 0.9452, 0.871], ["O", 0.0244, 0.0626, 0.4902], ["O", 0.1959, 0.2267, 0.7569], ["O", 0.1176, 0.6205, 0.4602], ["O", 0.3683, 0.7219, 0.7553], ["O", 0.5137, 0.9099, 0.7945], ["Ti", 0.3613, 0.5393, 0.7409], ["Y", 0.3096, 0.5239, 0.8767], ["O", 0.9657, 0.7426, 0.9463], ["O", 0.8139, 0.2527, 0.5828], ["Ti", 0.1177, 0.3967, 0.5988], ["O", 0.7036, 0.6606, 0.9014], ["O", 0.0, 0.373, 0.7196], ["Ti", 0.9522, 0.6795, 0.781], ["O", 0.6174, 0.624, 0.9883], ["O", 0.1275, 0.6225, 0.9884], ["O", 0.9234, 0.6955, 0.8454], ["O", 0.5901, 0.6546, 0.5704], ["Ti", 0.0314, 0.6972, 0.8931], ["Y", 0.8643, 0.0614, 0.6299], ["O", 0.7802, 0.2665, 0.4896], ["O", 0.1835, 0.5376, 0.588], ["O", 0.5295, 0.5618, 0.7706], ["O", 0.9659, 0.2895, 0.8121], ["O", 0.0279, 0.0838, 0.5833], ["Ti", 0.4242, 0.145, 0.6705], ["Ti", 0.5394, 0.0156, 0.5854], ["Ti", 0.1624, 0.2019, 0.8871], ["Ti", 0.329, 0.8912, 0.5317], ["Ti", 0.326, 0.8358, 0.9123], ["Ti", 0.0899, 0.1487, 0.5364], ["O", 0.7606, 0.4562, 0.9551], ["O", 0.2705, 0.9386, 0.9564], ["O", 0.7981, 0.5337, 0.7849], ["Ti", 0.5359, 0.7474, 0.7758], ["O", 0.6472, 0.4636, 0.6391], ["O", 0.6381, 0.3756, 0.7209], ["O", 0.355, 0.1326, 0.8089], ["O", 0.8762, 0.8812, 0.461], ["Ti", 0.1759, 0.0812, 0.7893], ["O", 0.8313, 0.9055, 0.6891], ["O", 0.1023, 0.5467, 0.885], ["O", 0.7324, 0.7073, 0.4917], ["O", 0.4321, 0.0174, 0.6325], ["O", 0.9301, 0.2966, 0.9739], ["Ti", 0.8659, 0.3584, 0.5278], ["Ti", 0.4654, 0.0219, 0.8356], ["Ti", 0.7945, 0.3683, 0.6226], ["O", 0.2806, 0.7734, 0.4929], ["O", 0.7746, 0.2314, 0.6685], ["Ti", 0.1254, 0.2421, 0.6968], ["O", 0.1382, 0.0809, 0.8491], ["Y", 0.1681, 0.9877, 0.6306], ["O", 0.4665, 0.5581, 0.6883], ["O", 0.789, 0.7038, 0.6382], ["O", 0.4769, 0.7894, 0.9482], ["O", 0.9359, 0.4639, 0.486], ["Ti", 0.7514, 0.899, 0.7386], ["O", 0.6102, 0.1203, 0.4593], ["O", 0.2353, 0.9522, 0.7575], ["O", 0.252, 0.0497, 0.5519], ["O", 0.6199, 0.7878, 0.7266], ["O", 0.2386, 0.2738, 0.5784], ["O", 0.3095, 0.1868, 0.9142], ["O", 0.4374, 0.3784, 0.8729], ["O", 0.7425, 0.2257, 0.9101], ["Ti", 0.5249, 0.4067, 0.6779], ["O", 0.2122, 0.8224, 0.6753], ["Ti", 0.3567, 0.3049, 0.7831], ["O", 0.5502, 0.5185, 0.4902], ["Ti", 0.6641, 0.5889, 0.5276], ["O", 0.2584, 0.1365, 0.6776], ["O", 0.5496, 0.1339, 0.7111], ["Ti", 0.3393, 0.1941, 0.5421], ["O", 0.0113, 0.2822, 0.8978], ["O", 0.416, 0.7008, 0.8764], ["O", 0.8756, 0.463, 0.8766], ["O", 0.7708, 0.4729, 0.5558], ["O", 0.8446, 0.8082, 0.7727], ["Ti", 0.6959, 0.2109, 0.721], ["Ti", 0.7599, 0.5825, 0.8521], ["O", 0.0067, 0.0692, 0.7758], ["Ti", 0.0633, 0.5283, 0.6893], ["O", 0.5216, 0.3037, 0.7913], ["Ti", 0.5799, 0.7568, 0.8831], ["O", 0.822, 0.0645, 0.8478], ["O", 0.9876, 0.8875, 0.6301], ["O", 0.0259, 0.5088, 0.7996], ["O", 0.6896, 0.9975, 0.603], ["O", 0.7575, 0.0682, 0.755], ["O", 0.4745, 0.8794, 0.5579], ["O", 0.3802, 0.3728, 0.4588], ["O", 0.1954, 0.3374, 0.8527], ["O", 0.0279, 0.3102, 0.5457], ["Ti", 0.4612, 0.2537, 0.9056], ["O", 0.0941, 0.7544, 0.7705], ["Ti", 0.229, 0.6983, 0.6191], ["Ti", 0.9158, 0.4068, 0.7702], ["O", 0.6506, 0.4611, 0.844], ["O", 0.7697, 0.9933, 0.9461]]}, "structure_after_r2scan": {"lattice_angstrom": [[10.88, 0.0, 0.0], [0.0, 10.88, 0.0], [0.0, 0.0, 30.598]], "sites_fractional": [["Si", 0.976, 0.9859, 0.4459], ["Si", 0.2757, 0.2743, 0.4398], ["Si", 0.0171, 0.5307, 0.4443], ["Si", 0.2296, 0.7257, 0.4452], ["Si", 0.5043, 0.0337, 0.4452], ["Si", 0.7253, 0.2229, 0.4426], ["Si", 0.4869, 0.4697, 0.4438], ["Si", 0.7761, 0.7756, 0.4474], ["Si", 0.1214, 0.3804, 0.4021], ["Si", 0.3757, 0.1315, 0.3953], ["Si", 0.1258, 0.8775, 0.4036], ["Si", 0.3758, 0.6197, 0.4028], ["Si", 0.6286, 0.3725, 0.3989], ["Si", 0.8709, 0.121, 0.3996], ["Si", 0.6184, 0.8763, 0.4066], ["Si", 0.8761, 0.6351, 0.4], ["Si", 0.9993, 0.25, 0.357], ["Si", 0.248, 0.9987, 0.3559], ["Si", 0.0034, 0.755, 0.3555], ["Si", 0.2502, 0.4995, 0.356], ["Si", 0.5039, 0.2533, 0.353], ["Si", 0.7439, 0.9948, 0.3566], ["Si", 0.5001, 0.7496, 0.3583], ["Si", 0.7532, 0.5031, 0.3563], ["Si", 0.125, 0.125, 0.3111], ["Si", 0.375, 0.375, 0.3111], ["Si", 0.125, 0.625, 0.3111], ["Si", 0.375, 0.875, 0.3111], ["Si", 0.625, 0.125, 0.3111], ["Si", 0.875, 0.375, 0.3111], ["Si", 0.625, 0.625, 0.3111], ["Si", 0.875, 0.875, 0.3111], ["Si", 0.0, 0.0, 0.2667], ["Si", 0.25, 0.25, 0.2667], ["Si", 0.0, 0.5, 0.2667], ["Si", 0.25, 0.75, 0.2667], ["Si", 0.5, 0.0, 0.2667], ["Si", 0.75, 0.25, 0.2667], ["Si", 0.5, 0.5, 0.2667], ["Si", 0.75, 0.75, 0.2667], ["Si", 0.125, 0.375, 0.2222], ["Si", 0.375, 0.125, 0.2222], ["Si", 0.125, 0.875, 0.2222], ["Si", 0.375, 0.625, 0.2222], ["Si", 0.625, 0.375, 0.2222], ["Si", 0.875, 0.125, 0.2222], ["Si", 0.625, 0.875, 0.2222], ["Si", 0.875, 0.625, 0.2222], ["Si", 0.0, 0.25, 0.1778], ["Si", 0.25, 0.0, 0.1778], ["Si", 0.0, 0.75, 0.1778], ["Si", 0.25, 0.5, 0.1778], ["Si", 0.5, 0.25, 0.1778], ["Si", 0.75, 0.0, 0.1778], ["Si", 0.5, 0.75, 0.1778], ["Si", 0.75, 0.5, 0.1778], ["Si", 0.125, 0.125, 0.1333], ["Si", 0.375, 0.375, 0.1333], ["Si", 0.125, 0.625, 0.1333], ["Si", 0.375, 0.875, 0.1333], ["Si", 0.625, 0.125, 0.1333], ["Si", 0.875, 0.375, 0.1333], ["Si", 0.625, 0.625, 0.1333], ["Si", 0.875, 0.875, 0.1333], ["Si", 0.998, 0.9954, 0.0891], ["Si", 0.2537, 0.2488, 0.089], ["Si", 0.0001, 0.498, 0.0873], ["Si", 0.2476, 0.7538, 0.0878], ["Si", 0.4989, 0.9987, 0.0867], ["Si", 0.7539, 0.2492, 0.0893], ["Si", 0.498, 0.5009, 0.0899], ["Si", 0.7521, 0.751, 0.0874], ["Si", 0.1355, 0.3756, 0.0441], ["Si", 0.3701, 0.1236, 0.0414], ["Si", 0.1165, 0.8744, 0.0414], ["Si", 0.3754, 0.6273, 0.0453], ["Si", 0.6281, 0.3786, 0.0476], ["Si", 0.8747, 0.1179, 0.0447], ["Si", 0.6291, 0.8758, 0.0414], ["Si", 0.8712, 0.6218, 0.0416], ["Si", 0.0226, 0.228, 0.0066], ["Si", 0.2168, 0.0222, 0.9976], ["Si", 0.0181, 0.7197, 0.9968], ["Si", 0.2405, 0.5219, 0.9988], ["Si", 0.5252, 0.236, 0.0053], ["Si", 0.7293, 0.0243, 0.9958], ["Si", 0.5155, 0.7325, 0.0008], ["Si", 0.7175, 0.5225, 0.9994], ["O", 0.8023, 0.2834, 0.7657], ["O", 0.0486, 0.6602, 0.6497], ["O", 0.9492, 0.4388, 0.6322], ["O", 0.2985, 0.4934, 0.9517], ["Ti", 0.7182, 0.0707, 0.8914], ["O", 0.2372, 0.8289, 0.5791], ["O", 0.1644, 0.3487, 0.6478], ["O", 0.5176, 0.1557, 0.5538], ["O", 0.6493, 0.7108, 0.8157], ["O", 0.9564, 0.5607, 0.7239], ["O", 0.6221, 0.928, 0.8705], ["O", 0.1974, 0.7553, 0.8939], ["Ti", 0.8526, 0.3469, 0.9245], ["O", 0.1178, 0.1305, 0.9808], ["Ti", 0.2308, 0.8003, 0.7298], ["O", 0.2372, 0.2048, 0.4859], ["Ti", 0.9218, 0.7805, 0.6443], ["Y", 0.5911, 0.6636, 0.6341], ["O", 0.4827, 0.2748, 0.6369], ["Ti", 0.0407, 0.4025, 0.8524], ["O", 0.0424, 0.1127, 0.6703], ["Ti", 0.6392, 0.4398, 0.7821], ["O", 0.3196, 0.4522, 0.7837], ["O", 0.2165, 0.551, 0.7009], ["Ti", 0.8881, 0.1408, 0.795], ["O", 0.4984, 0.3089, 0.9601], ["O", 0.5573, 0.1393, 0.8721], ["O", 0.3881, 0.6972, 0.6275], ["O", 0.4149, 0.0183, 0.4887], ["O", 0.6189, 0.1251, 0.9911], ["O", 0.4015, 0.3509, 0.7168], ["O", 0.3689, 0.9514, 0.8737], ["O", 0.0242, 0.0614, 0.4901], ["O", 0.2153, 0.2115, 0.7506], ["O", 0.124, 0.627, 0.4615], ["O", 0.3718, 0.7115, 0.744], ["O", 0.4966, 0.8885, 0.7965], ["Ti", 0.3609, 0.5284, 0.731], ["Y", 0.3126, 0.5353, 0.8849], ["O", 0.9758, 0.7414, 0.9451], ["O", 0.8419, 0.2566, 0.5792], ["Ti", 0.1615, 0.3854, 0.5892], ["O", 0.7136, 0.6716, 0.8939], ["O", 0.0267, 0.3467, 0.7158], ["Ti", 0.9653, 0.666, 0.7795], ["O", 0.614, 0.6257, 0.9862], ["O", 0.13, 0.622, 0.9903], ["O", 0.9411, 0.6939, 0.8417], ["O", 0.5815, 0.6371, 0.5662], ["Ti", 0.0422, 0.6944, 0.8925], ["Y", 0.8819, 0.0803, 0.6208], ["O", 0.7921, 0.2731, 0.4873], ["O", 0.1981, 0.5416, 0.5913], ["O", 0.5362, 0.5615, 0.7644], ["O", 0.9828, 0.2876, 0.8081], ["O", 0.0569, 0.1111, 0.582], ["Ti", 0.4459, 0.139, 0.666], ["Ti", 0.5649, 0.0094, 0.5802], ["Ti", 0.1686, 0.2016, 0.8872], ["Ti", 0.3389, 0.8903, 0.5315], ["Ti", 0.3337, 0.8404, 0.9163], ["Ti", 0.1063, 0.1549, 0.5294], ["O", 0.7635, 0.463, 0.9537], ["O", 0.257, 0.9476, 0.9536], ["O", 0.8078, 0.5281, 0.7848], ["Ti", 0.5388, 0.7465, 0.7685], ["O", 0.6602, 0.4634, 0.6354], ["O", 0.6538, 0.3758, 0.7176], ["O", 0.3688, 0.1293, 0.806], ["O", 0.8773, 0.8811, 0.462], ["Ti", 0.1881, 0.0776, 0.7875], ["O", 0.8513, 0.908, 0.6808], ["O", 0.1018, 0.5405, 0.8872], ["O", 0.7351, 0.7067, 0.4923], ["O", 0.4775, 0.0085, 0.6316], ["O", 0.9377, 0.3039, 0.973], ["Ti", 0.8812, 0.3622, 0.525], ["Ti", 0.4717, 0.0179, 0.8365], ["Ti", 0.8035, 0.3772, 0.6176], ["O", 0.2957, 0.7834, 0.4889], ["O", 0.7817, 0.2318, 0.663], ["Ti", 0.1409, 0.2246, 0.6916], ["O", 0.153, 0.0838, 0.847], ["Y", 0.1773, 0.991, 0.6236], ["O", 0.4754, 0.5476, 0.6814], ["O", 0.785, 0.7152, 0.6271], ["O", 0.453, 0.7939, 0.9572], ["O", 0.9426, 0.476, 0.4862], ["Ti", 0.7738, 0.8969, 0.7316], ["O", 0.6159, 0.129, 0.4593], ["O", 0.2458, 0.9442, 0.7567], ["O", 0.2675, 0.0509, 0.5517], ["O", 0.6297, 0.8037, 0.7227], ["O", 0.2846, 0.2883, 0.5654], ["O", 0.3153, 0.1919, 0.914], ["O", 0.4389, 0.39, 0.8735], ["O", 0.744, 0.231, 0.9109], ["Ti", 0.5401, 0.3978, 0.6737], ["O", 0.2105, 0.8284, 0.6706], ["Ti", 0.3754, 0.295, 0.775], ["O", 0.5619, 0.5078, 0.4877], ["Ti", 0.6701, 0.5813, 0.5251], ["O", 0.2776, 0.1261, 0.6688], ["O", 0.562, 0.1383, 0.7099], ["Ti", 0.3689, 0.1775, 0.531], ["O", 0.0125, 0.2771, 0.8956], ["O", 0.4356, 0.7052, 0.8782], ["O", 0.8784, 0.4595, 0.8748], ["O", 0.7818, 0.4706, 0.5559], ["O", 0.8624, 0.7939, 0.7628], ["Ti", 0.7128, 0.2103, 0.717], ["Ti", 0.772, 0.5752, 0.8491], ["O", 0.0203, 0.0626, 0.774], ["Ti", 0.0568, 0.5077, 0.6792], ["O", 0.5369, 0.3053, 0.7881], ["Ti", 0.5931, 0.7615, 0.8695], ["O", 0.828, 0.0776, 0.8453], ["O", 0.9899, 0.8977, 0.6117], ["O", 0.0384, 0.5038, 0.7997], ["O", 0.7188, 0.9967, 0.5928], ["O", 0.7741, 0.0623, 0.7504], ["O", 0.4885, 0.8745, 0.5546], ["O", 0.3854, 0.3646, 0.4601], ["O", 0.2009, 0.3399, 0.8546], ["O", 0.0523, 0.3203, 0.5405], ["Ti", 0.4661, 0.2617, 0.9045], ["O", 0.1062, 0.7341, 0.7619], ["Ti", 0.2352, 0.7023, 0.6206], ["Ti", 0.9368, 0.4077, 0.7631], ["O", 0.6501, 0.4678, 0.8408], ["O", 0.7658, 0.9974, 0.9444]]}, "definitions": "The barrier for holes is the channel's valence edge less the insulator's, and that for electrons is the insulator's conduction edge less the channel's. By our own rule, the glass's valence edge passes over one filled level for every 20 anions, which in oxides usually puts it 0.2 to 0.7 eV under the highest, and with nitrogen can put it further. Its conduction edge passes over up to as many empty levels that are spread over fewer than ten atoms.", "run_times": ["r²SCAN and HSE06 on the channel's crystal in our DFT code (8 atoms): 26 s on 16 vCPUs (Intel Xeon).", "melt, quench and vibrations of the glass with PET-MAD, 6 runs (106 atoms): 1,101 to 1,842 s each on 4 vCPUs (AMD EPYC, Intel Xeon).", "r²SCAN relaxation of the glass in our DFT code, 6 runs (106 atoms): 194 to 820 s each on 16 vCPUs (Intel Xeon).", "levels of the glass in our DFT code, once with HSE06 and twice with dielectric-dependent PBE0, 6 runs (106 atoms): 251 to 844 s each on 16 vCPUs (AMD EPYC, Intel Xeon).", "melt and quench of the insulator on the channel with PET-MAD, 10 runs (219 atoms): 525 to 1,972 s each on 16 vCPUs (AMD EPYC, Intel Xeon).", "r²SCAN relaxation of the stack in our DFT code, 10 runs (219 atoms): 148 to 426 s each on 16 vCPUs (AMD EPYC, Intel Xeon)."]}